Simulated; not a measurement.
{"formula": "ReO2F3", "space_group": "P2_1/c", "property": "dielectric response", "method": {"name": "r²SCAN perturbation theory for the field, and r²SCAN+rVV10 finite displacements for the vibrations, at 0 K", "program": "dft", "known_error": "In our tests against measurements, in r²SCAN, electronic permittivities under 5, in transition metals' compounds, were typically 10% off (4 crystals), and static ones under 20 were 4% off (85, mostly measured at room temperature)."}, "notes": ["The indices and the reflectance, at normal incidence, hold well below the gap and above the vibrations, and the polarisability is by Clausius and Mossotti's relation. A single permittivity is a mean over directions, and the single index and the reflectance follow from the mean electronic permittivity. The principal indices are listed lowest first, and the birefringence is their spread.", "Tensors have x along a and y in the plane of a and b, and a Born tensor is that of the atom at its site's listed position, with a row for each direction of the field. An element's sites are numbered in the structure's order.", "The listed frequencies are harmonic, at Γ and transverse, with each degenerate set given once. Stability away from Γ wasn't calculated.", "The values leave out spin–orbit coupling.", "The remaining notes are on the crystal's structure and ground state.", "The gap of a halide in r²SCAN+rVV10 is typically 25 to 35% too narrow, by our tests.", "With spin–orbit coupling a gap in r²SCAN+rVV10 is usually too narrow, so it needn't be nearer the real one than the gap without."], "values": {"static_permittivity": 5.64, "electronic_permittivity": 2.75, "ionic_permittivity": 2.88, "refractive_index": 1.66, "principal_refractive_indices": [1.601, 1.655, 1.721], "birefringence": 0.12, "reflectance_below_the_gap": 0.062, "electronic_polarisability_Å3_per_formula_unit": 6.93, "static_permittivity_tensor": [[3.57, 0, 0.35], [0, 8.85, 0], [0.35, 0, 4.49]], "electronic_permittivity_tensor": [[2.57, 0, 0.04], [0, 2.96, 0], [0.04, 0, 2.73]], "born_charges_e": [{"site": "Re", "mean": 4.7, "tensor": [[4.38, 0.04, -0.07], [0.01, 5.18, 0.28], [-0.07, -0.14, 4.53]]}, {"site": "O1", "mean": -0.86, "tensor": [[-0.39, 0.05, 0.03], [0.04, -0.97, 0.7], [0.05, 0.65, -1.21]]}, {"site": "O2", "mean": -0.84, "tensor": [[-0.7, -0.49, -0.09], [-0.5, -1.48, -0.21], [-0.14, -0.25, -0.35]]}, {"site": "F1", "mean": -1.37, "tensor": [[-0.78, -0.51, -0.53], [-0.6, -1.62, -1.04], [-0.53, -0.93, -1.7]]}, {"site": "F2", "mean": -0.81, "tensor": [[-1.44, 0.37, 0.16], [0.38, -0.49, -0.06], [0.22, -0.11, -0.52]]}, {"site": "F3", "mean": -0.82, "tensor": [[-1.08, 0.38, 0.48], [0.45, -0.62, -0.36], [0.48, -0.34, -0.76]]}], "infrared_active_frequencies_cm-1": [46, 88, 88, 101, 130, 137, 139, 159, 169, 208, 212, 222, 257, 277, 281, 295, 306, 329, 337, 360, 360, 411, 411, 428, 468, 678, 687, 700, 712, 1028, 1028, 1065, 1077], "permittivity_that_each_adds": [0.05, 0.17, 0.0, 0.19, 0.02, 0.54, 0.02, 0.24, 0.0, 0.53, 0.22, 0.03, 0.01, 0.04, 0.01, 0.09, 0.11, 0.0, 0.01, 0.0, 0.01, 0.0, 0.01, 0.1, 0.2, 0.01, 0.11, 0.05, 0.02, 0.01, 0.05, 0.02, 0.0], "other_optical_frequencies_cm-1": [37, 46, 49, 67, 98, 98, 123, 131, 148, 161, 169, 173, 210, 222, 231, 259, 281, 287, 297, 331, 342, 344, 362, 366, 417, 418, 427, 508, 676, 684, 710, 719, 1028, 1034, 1075, 1075], "highest_polar_longitudinal_frequency_cm-1": 1080}, "structure": {"cell": {"a": 5.363, "b": 4.817, "c": 12.336, "beta": 99.04}, "sites": [["Re", "4e", 0.1813, 0.2208, 0.3682], ["O", "4e", 0.2444, 0.0882, 0.9826], ["O", "4e", 0.3432, 0.5716, 0.9024], ["F", "4e", 0.0445, 0.0408, 0.2125], ["F", "4e", 0.1332, 0.6002, 0.1098], ["F", "4e", 0.4038, 0.1199, 0.7883]], "relaxed_in": "r²SCAN+rVV10", "starting_structure": "a calculated one from the Materials Project"}, "ground_state": {"method": "r²SCAN+rVV10", "program": "dft", "energy_above_hull_meV_per_atom": 0, "magnetic_order": "none"}, "notes_on_the_results": {"notes": ["Of the 2.88 that the ions add to the mean permittivity, 0.54 comes from the vibration at 137 cm⁻¹ (kinetic energy 66% O, 17% F and 16% Re), 0.53 from that at 208 cm⁻¹ (80% F and 16% Re) and 0.24 from that at 159 cm⁻¹ (55% F, 30% Re and 15% O). The lowest vibration that adds 0.1 or more is at 88 cm⁻¹ (52% F, 24% O and 24% Re), and adds 0.17. The polar vibrations' mean frequency, weighted by what each adds and taken over inverse squares, is 166 cm⁻¹. That leaves out those under 88 cm⁻¹, which together add only 0.05.", "The lowest optical vibration's kinetic energy is 69% Re, 21% F and 10% O, and the highest one's 94% O.", "The structure's symmetry forbids piezoelectricity."]}, "run_times": {"this_property": ["r²SCAN+rVV10 finite-difference Γ-point phonons with their ground state (24 atoms, 32 k-points): 2.4 min on 16 vCPUs (AMD EPYC).", "r²SCAN DFPT permittivity and Born charges with their ground state (24 atoms, 32 k-points, further k-points of its own for the field's response): 14 s on 16 vCPUs (AMD EPYC).", "Together these used 43 vCPU-minutes."]}}